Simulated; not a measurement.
{"formula": "Y3Ga3Cr2O12", "space_group": "Ia-3d", "property": "lattice thermal conductivity", "of": {"temperature_K": 600}, "method": {"name": "the phonons' Boltzmann equation with three-phonon, four-phonon and isotope scattering but none by spins, and wave-like tunnelling between branches, on forces from r²SCAN+U", "program": "The DFT code, phono3py 4.13 and FourPhonon 1.3, with our own scripts for the force constants", "known_error": "In our test of r²SCAN near 300 K on 44 crystals that are bonded in three dimensions, it lay typically 13% above single crystals' measured values and 50% above polycrystals', and one in ten was off by a factor of 2. None of those was a metal or a magnet, or held hydrogen."}, "notes": ["The crystal is taken as perfectly ordered, and any mixing of its elements on one kind of site, as in a solid solution, would usually lower the conductivity, and greatly if their masses differ widely.", "The conductivity is a mean over directions, for the perfect lattice as it is at 0 K, whether or not that survives to this temperature.", "The force constants were fitted to the forces in 18 randomly displaced supercells, with Born charges found by perturbation theory with PBEsol+U, on the crystal as relaxed in that, with a U of 2.8 eV on Cr.", "The forces are those of the antiferromagnetic state that was calculated, at 0 K. Heat that the spins carry is left out, and so is their scattering of phonons. That scattering would lower the lattice's part, above all where the spins are disordered. In our test at 300 K, MnF₂, MnO and MnTe, and NiO and Fe₂O₃ with a U, came out at 0.7 to 1.4 times their measured conductivities, but Cr₂O₃ at 3.4 times.", "The strongest bonds set the cubic forces' share, which says little of a loosely held atom.", "The carriers' medians are weighted by the heat that each mode carries, and that of the free path needn't be the product of the other two. These medians follow whichever modes still carry the heat, so more scattering can raise them.", "Branches are counted from the lowest at each wavevector.", "The phonons' mesh has 125 wavevectors, and a listed mode's share of the heat is that of all its equivalent wavevectors together. The modes nearest Γ also stand for the longer waves that the mesh misses, so their shares, and those of the lowest frequencies, depend on the mesh.", "Tunnelling between branches is in the conductivity, and is left out of the shares of the heat and of the medians.", "The heat capacity and the diffusivity too are the vibrations' alone.", "Wavevectors q are in the reciprocal axes of the conventional cell.", "The remaining notes are on the crystal's structure and ground state.", "In our tests on oxides, the gap in r²SCAN with a U missed measured ones by 0.5 eV on average, and was about as often too wide as too narrow.", "r²SCAN+U can choose the wrong magnetic order, or give one to a crystal that really has none."], "caution": "The crystal's structure or ground state is in some doubt; see the notes after the results.", "values": {"conductivity_W_per_m_K": 4.6, "isotopically_pure_conductivity_W_per_m_K": 4.9, "conductivity_in_100_nm_grains_W_per_m_K": 3.3, "frequency_below_which_heat_is_carried_in_100_nm_grains_cm-1": {"50%": 68, "90%": 193}, "percent_of_heat_by_the_lowest_three_branches_in_100_nm_grains": 68, "lattice_thermal_diffusivity_mm2_per_s": 1.4, "isochoric_heat_capacity_MJ_per_m3_K": 3.3, "heat_carriers": {"median_free_path_nm": 48, "median_speed_km_per_s": 3.8, "median_lifetime_ps": 12, "percent_of_heat_capacity_that_carries_half_the_heat": 0.32}, "frequency_below_which_heat_is_carried_cm-1": {"50%": 55, "90%": 133}, "percent_of_heat_by_frequency_cm-1": {"0 to 50": 24, "50 to 75": 41, "75 to 100": 18, "100 to 125": 7, "125 to 150": 1, "150 to 175": 2, "175 to 200": 1, "200 to 225": 1, "over 225": 5}, "percent_of_heat_by_branch": {"1": 22, "2": 29, "3": 28, "4": 2, "5": 4, "6": 1, "7 to 240": 15}, "modes_that_carry_the_most_heat": [{"branch": 3, "at": "q = (1/5, 1/5, 0)", "equivalent_wavevectors": 12, "frequency_cm-1": 55, "speed_km_per_s": 7.1, "lifetime_ps": 14, "percent_of_heat": 15.1}, {"branch": 2, "at": "q = (1/5, 1/5, 0)", "equivalent_wavevectors": 12, "frequency_cm-1": 31, "speed_km_per_s": 3.9, "lifetime_ps": 36, "percent_of_heat": 11.8}, {"branch": 2, "at": "q = (2/5, 1/5, 1/5)", "equivalent_wavevectors": 24, "frequency_cm-1": 52, "speed_km_per_s": 3.8, "lifetime_ps": 16, "percent_of_heat": 7.2}, {"branch": 3, "at": "q = (2/5, 1/5, 1/5)", "equivalent_wavevectors": 24, "frequency_cm-1": 94, "speed_km_per_s": 6.5, "lifetime_ps": 5.4, "percent_of_heat": 7.1}, {"branch": 1, "at": "q = (1/5, 1/5, 0)", "equivalent_wavevectors": 12, "frequency_cm-1": 31, "speed_km_per_s": 3.9, "lifetime_ps": 17, "percent_of_heat": 5.7}, {"branch": 1, "at": "q = (2/5, 1/5, 1/5)", "equivalent_wavevectors": 24, "frequency_cm-1": 52, "speed_km_per_s": 3.8, "lifetime_ps": 12, "percent_of_heat": 5.6}, {"branch": 2, "at": "q = (3/5, 1/5, 0)", "equivalent_wavevectors": 24, "frequency_cm-1": 66, "speed_km_per_s": 3.5, "lifetime_ps": 11, "percent_of_heat": 3.9}, {"branch": 3, "at": "q = (2/5, 0, 0)", "equivalent_wavevectors": 6, "frequency_cm-1": 77, "speed_km_per_s": 6.7, "lifetime_ps": 8.2, "percent_of_heat": 3.3}], "heat_capacity_weighted_anharmonic_linewidth_percent_of_frequency": 2.8, "cubic_forces_at_classical_thermal_displacements_percent_of_harmonic": 20, "four_phonon_percent_of_heat_carrying_phonons_scattering": 6, "tunnelling_percent_of_conductivity": 22}, "structure": {"cell": {"a": 12.286}, "sites": [["Y", "24c", 0.125, 0, 0.25], ["Ga", "24d", 0.375, 0, 0.25], ["Cr", "16a", 0, 0, 0], ["O", "96h", 0.0276, 0.056, 0.6505]], "relaxed_in": "r²SCAN+U (U = 1 eV on Cr)", "starting_structure": "a calculated one from the Materials Project"}, "ground_state": {"method": "r²SCAN+U", "program": "dft", "energy_above_hull_meV_per_atom": 0, "magnetic_order": "antiferromagnetic", "kind_of_order_is_decided_in_this_method": false}, "notes_on_the_results": {"notes": ["The conductivity would be 5% higher without four-phonon scattering, and unchanged in the relaxation-time approximation.", "Our own correction for the longest sound waves, which phono3py's mesh samples poorly, gives 15% of the conductivity.", "The grains' walls are taken to scatter every phonon. The conductivity in grains includes 1.0 W/(m K) of tunnelling, which was calculated again with the walls' scattering added to the modes' widths.", "Tunnelling isn't calculated again for the mean values without four-phonon scattering and with one isotope of each element, but is held at 1.0 W/(m K).", "By the fitted force constants, the lowest optical mode at Γ is 109 cm⁻¹, with 59% of its kinetic energy on Y, 17% on O and 16% on Ga; and the lowest mode of the waves that double the cell, at N, is 72 cm⁻¹, moving the atoms mostly across the wavevector, with 36% of its kinetic energy on Y, 29% on Ga, 22% on O and 12% on Cr. A mode can be low because its atoms are heavy, so these shares needn't show which atom is held most loosely.", "A separate calculation of its harmonic spectrum, by frozen waves, found no imaginary mode at its own wavevectors.", "The remaining notes are on the crystal's structure and ground state.", "The magnetic order is undecided, since the lowest states are too close to rank with confidence."]}, "run_times": {"this_property": ["Drawing of randomly displaced supercells: 8 s on 4 vCPUs (AMD EPYC).", "r²SCAN+U single point, 22 runs (spin-polarised): from 84 s (320 atoms, 1 k-point) to 6.9 min (400 atoms, 2 k-points) on 16 vCPUs, summing to 77 min.", "PBEsol+U single point, 2 runs (80 atoms, spin-polarised): 17 s (3×3×3 k-mesh) and 43 s (4×4×4 k-mesh) on 16 vCPUs (Intel Xeon).", "PBEsol+U relaxation (80 atoms, 3×3×3 k-mesh, spin-polarised, 6 steps): 27 s on 16 vCPUs (AMD EPYC).", "PBEsol+U single point with band energies, 2 runs (80 atoms, 4×4×4 k-mesh, spin-polarised): 46 s (bands at 8 k-points) and 60 s (bands at 4 k-points) on 16 vCPUs (Intel Xeon).", "PBEsol+U DFPT permittivity and Born charges with their ground state (80 atoms, 3×3×3 k-mesh, further k-points of its own for the field's response, spin-polarised): 2.6 min on 16 vCPUs (Intel Xeon).", "phono3py and FourPhonon, phonon Boltzmann transport with three-phonon scattering and randomly sampled four-phonon processes, after a fit of force constants to given forces (80 atoms, 125 three-phonon q-points): 11 min on 32 vCPUs (Intel Xeon).", "Together these used 28 vCPU-hours."]}}